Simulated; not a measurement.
{"material": "amorphous Zn₆₄Ga₃₁In₅ oxide", "family": "amorphous oxide semiconductors", "design": {"base": "Zn", "second": "In", "second_percent": 5, "third": "Ga", "third_percent": 31, "fourth": null, "fourth_percent": 0}, "nominal_atomic_percent": {"Ga": 14.22, "In": 2.29, "O": 54.13, "Zn": 29.36}, "method": "One cell of this glass, which learned potentials quenched from the melt and DFT then relaxed. One cell's values scatter about the glass's. Springs kept the hot anions from pairing. So fast a quench leaves more disorder than a real glass has, and the composition may really crystallise or unmix. VASP then calculated the cells in r²SCAN+rVV10 at one k-point, without spin. A cell counts as relaxed if no force is over 0.15 eV/Å. A learned potential proposes how the ions follow a strain or a field, and directions in which it slides are pinned. That can leave one cell's modulus a fifth too high. The moduli are Voigt's averages, an upper bound. Neighbours are counted within 1.32 times the cation's usual distance to its three nearest anions, and their means are over the cations. The mean bond length averages each kind of bond's median. The formation energy is from the elements' crystals and molecules, whose runs had their own cutoff and k-meshes, with no correction. The electrons' responses are plain r²SCAN's. The spectrum is of independent electrons on a finer mesh, with the empty bands raised by HSE06's shift. Tauc's line is fitted where α is 30,000 to 200,000 per cm, and no gap is given where it ends well below the cells' lowest transitions. The index is at 633 nm, from ε∞ in a finite field, with that spectrum's dispersion.", "check_against_measurements": {"summary": "Against measurements on dense films and bulk glasses of oxides and oxynitrides, this method's mean error, and its root-mean-square error in a change, were: density 1% low and 5% (45 cases); Young's modulus 18% low and 21% (29 cases); index 1% high and 3% (34 cases); dielectric constant κ 3% low and 37% (76 cases); Tauc gap 13% low and 23% (31 cases, and 1 with no value). Over amorphous materials of all sorts, they were 1% high and 2% for 50 bond lengths, and 1% high and 13% for 53 coordination numbers. No formation energy or thermal conductivity was compared.", "properties": {"density": {"bar": "met", "least_change_taken_as_resolved": "12%"}, "Young's modulus": {"bar": "missed, with an error in a change of 21% (23% among films), against a bar of 11% and 64% for predicting no change", "least_change_taken_as_resolved": "26%"}, "refractive index": {"bar": "missed, with an error in a change of 4.1% among films, against a bar of 3.5% and 19% for predicting no change", "least_change_taken_as_resolved": "7%"}, "dielectric constant κ": {"bar": "missed, with an error in a change of 37% (45% among films), against a bar of 15% and 90% for predicting no change", "least_change_taken_as_resolved": "57%"}, "mean bond length": {"bar": "missed, with an error in a change of 2.7% among films, against a bar of 2% and 22% for predicting no change", "least_change_taken_as_resolved": "4%"}, "mean coordination number": {"bar": "missed, with an error in a change of 13% (15% among films), against a bar of 10% and 69% for predicting no change", "least_change_taken_as_resolved": "17%"}}}, "atoms_in_the_cell": {"Ga": 14, "In": 2, "O": 53, "Zn": 29}, "density_g_per_cm3": 5.427, "youngs_modulus_gpa": 98.448, "mean_coordination": 4.067, "mean_bond_length_angstrom": 1.939, "formation_energy_ev_per_atom": -1.736, "bulk_modulus_gpa": 97.284, "shear_modulus_gpa": 36.973, "failures": [], "structure_from_the_learned_potential": {"cubic_cell_side_angstrom": 10.675, "positions_angstrom": {"Ga": [[0.806, 7.873, 6.993], [2.575, 2.375, 3.325], [6.968, 9.627, 1.102], [1.883, 5.401, 3.815], [4.096, 1.038, 9.206], [5.754, 1.825, 1.005], [0.683, 0.465, 4.92], [1.209, 2.18, 8.879], [3.925, 10.14, 2.236], [10.256, 3.366, 4.706], [6.469, 9.97, 4.163], [8.584, 4.746, 2.424], [1.471, 9.639, 9.402], [4.589, 8.65, 8.776]], "In": [[6.339, 10.637, 7.395], [8.588, 1.495, 2.337]], "O": [[7.628, 10.406, 2.732], [1.663, 2.936, 7.269], [6.498, 7.91, 1.609], [10.249, 1.495, 1.183], [7.876, 9.128, 7.438], [9.375, 3.498, 6.325], [8.474, 6.089, 6.679], [5.18, 6.002, 3.333], [4.629, 9.725, 3.917], [2.777, 8.351, 8.915], [8.158, 5.78, 3.884], [6.513, 0.656, 5.359], [7.234, 5.024, 1.141], [9.495, 4.233, 9.548], [4.201, 5.297, 0.745], [5.689, 7.311, 9.341], [7.342, 8.468, 4.769], [8.769, 3.169, 3.518], [2.373, 4.067, 2.64], [0.259, 5.066, 4.623], [3.002, 5.385, 5.321], [1.754, 7.007, 2.992], [1.36, 6.284, 0.114], [8.121, 9.953, 10.433], [6.161, 3.634, 5.707], [9.677, 0.536, 5.637], [5.549, 6.369, 6.268], [4.882, 9.048, 6.917], [2.301, 0.627, 9.162], [2.29, 8.156, 5.856], [0.661, 10.032, 3.463], [10.24, 1.39, 8.814], [10.344, 8.115, 5.508], [4.527, 2.338, 10.431], [4.639, 1.657, 7.539], [7.54, 2.126, 0.503], [3.778, 2.577, 4.681], [0.142, 9.007, 8.276], [5.239, 10.284, 9.301], [8.76, 7.037, 9.912], [3.504, 8.599, 1.38], [7.538, 1.547, 8.097], [5.765, 2.72, 2.602], [10.142, 4.788, 1.539], [6.21, 4.248, 8.942], [2.18, 0.3, 5.937], [0.868, 2.179, 4.169], [1.617, 3.295, 10.276], [0.813, 6.12, 7.634], [3.536, 5.238, 8.368], [2.75, 0.902, 2.222], [5.438, 0.04, 1.295], [0.899, 9.42, 0.433]], "Zn": [[4.857, 4.862, 4.949], [7.782, 4.576, 5.645], [8.629, 1.042, 9.833], [1.687, 7.853, 1.228], [8.942, 9.463, 5.805], [10.515, 3.235, 0.385], [2.158, 4.741, 6.977], [8.955, 8.743, 9.094], [1.162, 8.357, 4.148], [4.355, 4.174, 9.814], [9.597, 6.431, 5.043], [5.475, 4.54, 2.038], [6.203, 2.901, 7.549], [4.511, 7.044, 1.702], [3.075, 1.965, 6.378], [2.253, 6.46, 9.136], [9.276, 1.71, 7.145], [10.109, 5.963, 10.629], [7.085, 7.534, 6.609], [5.666, 2.148, 4.486], [5.458, 5.832, 8.121], [9.695, 5.077, 7.832], [7.053, 6.816, 0.027], [2.265, 4.682, 0.815], [6.795, 7.109, 3.458], [7.689, 3.948, 10.152], [0.9, 0.19, 1.697], [3.859, 7.143, 6.005], [3.583, 9.779, 5.634]]}}, "structure_relaxed_by_dft": {"cubic_cell_side_angstrom": 10.652, "positions_angstrom": {"Ga": [[0.812, 7.858, 6.954], [2.596, 2.395, 3.329], [6.959, 9.572, 1.098], [1.838, 5.403, 3.79], [4.098, 1.027, 9.22], [5.767, 1.819, 1.02], [0.69, 0.483, 4.9], [1.197, 2.188, 8.863], [3.92, 10.113, 2.237], [10.209, 3.361, 4.721], [6.464, 9.923, 4.154], [8.555, 4.721, 2.434], [1.432, 9.641, 9.349], [4.57, 8.616, 8.766]], "In": [[6.33, 10.616, 7.407], [8.607, 1.448, 2.352]], "O": [[7.639, 10.346, 2.735], [1.634, 2.924, 7.232], [6.46, 7.858, 1.615], [10.248, 1.505, 1.179], [7.858, 9.131, 7.414], [9.327, 3.515, 6.342], [8.436, 6.111, 6.688], [5.101, 5.971, 3.339], [4.619, 9.667, 3.919], [2.745, 8.343, 8.866], [8.106, 5.753, 3.894], [6.518, 0.628, 5.366], [7.206, 4.988, 1.14], [9.496, 4.196, 9.529], [4.199, 5.303, 0.721], [5.686, 7.274, 9.3], [7.341, 8.424, 4.766], [8.742, 3.136, 3.511], [2.382, 4.077, 2.625], [0.213, 5.075, 4.601], [2.948, 5.373, 5.306], [1.741, 7.009, 2.956], [1.354, 6.281, 0.093], [8.13, 9.911, 10.419], [6.148, 3.607, 5.716], [9.648, 0.569, 5.601], [5.547, 6.322, 6.205], [4.905, 9.005, 6.904], [2.301, 0.636, 9.144], [2.308, 8.142, 5.826], [0.655, 10.039, 3.428], [10.237, 1.328, 8.793], [10.328, 8.119, 5.466], [4.534, 2.348, 10.425], [4.644, 1.636, 7.539], [7.557, 2.11, 0.529], [3.813, 2.634, 4.686], [0.112, 9.003, 8.215], [5.247, 10.245, 9.305], [8.724, 6.999, 9.877], [3.484, 8.596, 1.334], [7.529, 1.539, 8.11], [5.748, 2.717, 2.62], [10.126, 4.813, 1.555], [6.216, 4.25, 8.926], [2.2, 0.315, 5.908], [0.887, 2.209, 4.171], [1.63, 3.3, 10.261], [0.793, 6.111, 7.624], [3.532, 5.21, 8.32], [2.771, 0.921, 2.223], [5.444, 0.033, 1.313], [0.852, 9.418, 0.405]], "Zn": [[4.762, 4.738, 4.921], [7.717, 4.616, 5.653], [8.635, 1.031, 9.83], [1.656, 7.86, 1.195], [8.932, 9.458, 5.791], [10.511, 3.254, 0.423], [2.105, 4.734, 6.956], [8.931, 8.708, 9.059], [1.176, 8.369, 4.121], [4.354, 4.167, 9.774], [9.545, 6.445, 5.041], [5.44, 4.528, 2.038], [6.205, 2.895, 7.549], [4.463, 7.031, 1.709], [3.091, 1.979, 6.375], [2.259, 6.441, 9.097], [9.253, 1.713, 7.142], [10.093, 5.95, 10.584], [7.033, 7.544, 6.602], [5.718, 2.127, 4.485], [5.459, 5.808, 8.058], [9.653, 5.067, 7.817], [7.016, 6.75, 0.026], [2.276, 4.699, 0.808], [6.724, 7.066, 3.482], [7.691, 3.915, 10.135], [0.941, 0.216, 1.659], [3.86, 7.091, 5.934], [3.596, 9.75, 5.65]]}}, "run_times": ["melt and quench on the learned potential PET-MAD-S 1.6 (with VASP's single points, to correct its pressure), 6 runs (96 to 98 atoms): 2,160 to 7,654 s each on 16 vCPUs (AMD EPYC, Intel Xeon).", "r²SCAN+rVV10 relaxation in VASP, 6 runs (96 to 98 atoms): 756 to 2,399 s each on 16 vCPUs (AMD EPYC, Intel Xeon).", "r²SCAN response to a field in VASP, 4 runs (96 to 98 atoms): 1,287 to 2,769 s each on 16 vCPUs (AMD EPYC).", "r²SCAN+rVV10 force constants in VASP, 4 runs (96 to 98 atoms): 1,428 to 2,032 s each on 16 vCPUs (AMD EPYC, Intel Xeon).", "r²SCAN+rVV10 elastic constants in VASP, 6 runs (96 to 98 atoms): 1,817 to 3,401 s each on 16 vCPUs (AMD EPYC, Intel Xeon).", "HSE06 levels in VASP, 4 runs (96 to 98 atoms): 313 to 384 s each on 16 vCPUs (AMD EPYC, Intel Xeon).", "r²SCAN optical spectrum in VASP, 4 runs (96 to 98 atoms): 1,161 to 1,743 s each on 16 vCPUs (AMD EPYC, Intel Xeon)."]}